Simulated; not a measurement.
{"formula": "LiVO2(IO3)2", "space_group": "P2_1/c", "property": "Bader charges", "method": {"name": "r²SCAN, with Bader's analysis of the density", "program": "our DFT code", "known_error": "In our tests on over 100 crystals, our DFT code's and VASP's mean charges of an element differed by 0.01 e in the median, and by about 0.3 e at most, in perchlorates, where our DFT code's match a calculation with all the electrons."}, "notes": ["Sites are numbered by element in the order of the structure's list, and are given only where an element's atoms differ by 0.05 e or more.", "A Bader charge is not an oxidation state: in a salt it's usually smaller, and in an alloy it also counts how the atoms share the space.", "Our own script averages the atoms' charges, and gives any maximum of the density on a bond between two like atoms of a non-metal or metalloid to those atoms.", "The values leave out spin–orbit coupling.", "The remaining notes are on the crystal's structure and ground state.", "In a chromate or an alkali metal's vanadate, the gap in r²SCAN can be too wide, as four were by 15 to 23% in our tests."], "structure": {"cell": {"a": 10.007, "b": 5.183, "c": 13.721, "beta": 118.45}, "sites": [["Li", "4e", 0.2388, 0.2345, 0.4349], ["V", "4e", 0.2684, 0.7224, 0.0498], ["I", "4e", 0.0735, 0.1852, 0.1681], ["I", "4e", 0.4174, 0.7033, 0.329], ["O", "4e", 0.0793, 0.0687, 0.2932], ["O", "4e", 0.1167, 0.5545, 0.4341], ["O", "4e", 0.1533, 0.0172, 0.529], ["O", "4e", 0.1877, 0.5744, 0.6567], ["O", "4e", 0.3079, 0.0769, 0.8249], ["O", "4e", 0.3613, 0.6208, 0.9855], ["O", "4e", 0.3921, 0.0941, 0.0779], ["O", "4e", 0.4258, 0.6329, 0.1983]], "relaxed_in": "r²SCAN", "starting_structure": "a measured one from the Crystallography Open Database"}, "values": {"mean_charges_e": {"Li": 0.91, "V": 2.28, "I": 2.76, "O": -1.09}, "charges_of_unlike_sites_e": {"O1": -1.14, "O2": -1.15, "O3": -0.89, "O4": -1.16, "O5": -1.14, "O6": -0.93, "O7": -1.18, "O8": -1.13}, "mean_basin_volumes_Å3": {"Li": 3.0, "V": 6.6, "I": 15.6, "O": 14.4}}, "ground_state": {"method": "r²SCAN", "program": "our DFT code", "energy_above_hull_meV_per_atom": 0, "magnetic_order": "none"}, "run_times": {"this_property": ["Our DFT code, r²SCAN single point with Bader charges (48 atoms, 60 k-points): 42 s on 16 vCPUs (AMD EPYC)."]}}